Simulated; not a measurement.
{"formula": "Sr2YAg5S6", "space_group": "C2/m", "property": "point defect", "of": {"defect": "Mg on Y's site"}, "method": {"name": "r²SCAN supercell at one k-point, searched from several starting structures in PBEsol, corrected for its size, and set against HSE06's band edges", "program": "VASP 6.6.1, with our DFT code for the band edges and the permittivity, and pydefect 0.10.1 for the correction", "known_error": "Twenty-four acceptors' levels were 0.26 eV from measured ones on average, and mostly too deep; formation energies were 0.5 eV off for Schottky and Frenkel pairs, nearly all in halides, and a like calculation of neutral oxygen vacancies was 0.8 eV off."}, "notes": ["Charges from +1 to −1 were calculated, in a supercell of 70 atoms whose images lie 11.2 Å apart. There, at one mean-value k-point, away from Γ, VASP relaxed nine defect structures with PBEsol, and then, with r²SCAN, the best at each charge that the defect held. A relaxation stops, often at its first step in the second functional, once it is predicted to gain under 4 meV more in the first or 8 meV in the second, and that gain is counted. One that runs out of steps may have up to 50 meV left. The size correction (after Kumagai and Oba) uses a static permittivity of 13.9 to 15.1 by axis.", "Only the nearest neighbours are listed, so longer bonds may be left out.", "The remaining notes are on the crystal's structure and ground state.", "r²SCAN puts Cu's and Ag's filled d levels too high, so such a compound's gap is typically 0.6 to 1.1 eV too narrow, and can close."], "structure": {"cell": {"a": 13.724, "b": 4.048, "c": 11.226, "beta": 96.6}, "sites": [["Ag", "2a", 0, 0, 0], ["Ag", "4i", 0.0122, 0, 0.2509], ["Ag", "4i", 0.3479, 0, 0.0415], ["Sr", "4i", 0.2568, 0, 0.6953], ["Y", "2d", 0, 0.5, 0.5], ["S", "4i", 0.1289, 0, 0.4504], ["S", "4i", 0.1579, 0, 0.1135], ["S", "4i", 0.3998, 0, 0.271]], "relaxed_in": "r²SCAN", "starting_structure": "a calculated one, made by putting other elements into a structure from the Materials Project or the Crystallography Open Database and relaxing it with the learned potential PET-OMat"}, "values": {"host_band_gap_eV": 2.29, "stable_charges": [0, -1], "transition_levels": [{"charges": "0/-1", "above_valence_band_eV": 0.06, "below_conduction_band_eV": 2.23, "kind": "shallow acceptor"}], "formation_energy_with_fermi_level_at_valence_band_top_eV": {"+1": 2.04, "0": 1.29, "-1": 1.35}, "formation_energy_with_fermi_level_in_mid_gap_eV": 0.2, "growth_for_these_energies": {"favours_the_defect": "most", "chemical_potentials_from_elements_at_0_K_eV": {"Mg": -3.32, "Y": -6.16}, "in_equilibrium_with": ["solid Ag₂S from the Materials Project", "solid SrS from the Materials Project", "solid AgS₂ (structure by analogy)", "solid MgS from the Materials Project"]}}, "ground_state": {"method": "r²SCAN", "program": "our DFT code", "energy_above_hull_meV_per_atom": 0, "magnetic_order": "none"}, "notes_on_the_results": {"notes": ["Aligned by the mean electrostatic potential, HSE06's valence-band top lies 0.48 eV below r²SCAN's, and its conduction-band bottom 0.14 eV above r²SCAN's, whose gap is 1.67 eV with the supercell's settings. Unless it is said below, a deep level stays put while those edges move, so its depth changes by that edge's shift.", "The level (0/−1) is shallow: no deeper state of its hole was found by a search that began in PBEsol, and a hydrogen-like model with a calculated band mass of 0.91 free-electron masses binds it by roughly 0.059 eV. No positive state was found to be stable in the gap (though the crossing (+1/−1) lies only 0.35 eV inside the valence band).", "At a charge of −1, it has 6 S at 2.68 to 2.74 Å, where Y had 6 S at 2.78 Å.", "At a charge of +1 it or the atoms near it can rearrange, but the best such structure that was found misses being stable by 0.76 eV where it comes nearest: it has 6 S at 2.47 to 2.85 Å, where Y had 6 S at 2.78 Å, and lies 0.5 Å off the site, and 2 S atoms have moved 0.9 Å towards the defect's site, and two S have formed a bond of 2.13 Å.", "With the Fermi level less than 0.94 eV below the conduction-band bottom its energy is below zero, so it would form until it had pushed the Fermi level back."]}, "run_times": {"this_property": ["Our DFT code, r²SCAN single point (14 atoms, 36 k-points): 16 s on 4 vCPUs (Intel Xeon Platinum 8488C).", "Our DFT code, HSE06 single point with band energies (14 atoms, 36 k-points, bands at 2 k-points): 69 s on 16 vCPUs (AMD EPYC).", "Our DFT code, r²SCAN single point with band energies (14 atoms, 96 k-points, bands at 4 k-points): 42 s on 4 vCPUs (Intel Xeon).", "Our DFT code, r²SCAN DFPT Γ-point phonons, permittivity and Born charges with their ground state (14 atoms, 60 k-points, further k-points of its own for the field's response): 82 s on 16 vCPUs (AMD EPYC).", "pydefect, finite-size charge corrections, 12 runs: 2 to 4 s each on 4 vCPUs (AMD EPYC), summing to 31 s.", "Its runs, timed or not, include those on the perfect crystal, and any on an element, but not those behind its hull of competing phases."]}}